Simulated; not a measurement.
{"material": "amorphous Si₀.₈Sc₀.₂O₁.₆₃N₀.₁₈ on monolayer WSe₂", "family": "amorphous insulators on monolayer channels", "design": {"channel": "WSe2", "host": "Si", "guest": "Sc", "share": 0.2, "nitrogen": 0.1}, "what": "one periodic stack of amorphous Si₀.₈Sc₀.₂O₁.₆₃N₀.₁₈ and monolayer WSe₂, with two interfaces", "formula": "Sc10W12H8N10O84Se24Si40", "method": "A stack is periodic, with one perfect trigonal prismatic sheet of 12 formula units between the two faces of a film of the insulator. The film was melted and quenched alone by the learned potential PET-MAD, with every mass set to 25 u, and four hydrogens on each face, which extra anions balance (two H₂O in an oxide). Restraints kept it within 21 Å, the anions apart, and each hydrogen on an anion near its face. That potential, with D3's dispersion, laid the sheet on the film and set the stack's height. Then r²SCAN+rVV10 relaxed its atoms for up to about eight steps at Γ, and r²SCAN at one other k-point lined up the sheet and the film's middle by the potentials at their atoms. The insulator's edges are medians over 6 cells of the glass alone, which PET-MAD quenched and r²SCAN relaxed. They are from PBE0 with 1/ε∞ of exact exchange, in one snapshot of PET-MAD's zero-point and 300 K vibrations. The sheet is cut from the 2H crystal, as r²SCAN+rVV10 relaxes that. Its edges are the free sheet's in HSE06, each moved as spin–orbit coupling moves r²SCAN's. The code is our DFT code, but for the crystal, the spin–orbit shifts and the glass's ε∞, which are VASP's.", "check_against_measurements": {"summary": "This method failed its check, against 20 barriers for holes by photoemission on MoS₂ and WS₂ of one or more layers. A change of insulator was 1.31 eV off (root mean square), where 0.5 was allowed and predicting no change gives 1.28. The values were 1.0 eV off, and the worst, one each of TiO₂ and ZnO, 2.5 eV. Three changes of channel on silica were 0.95 eV off, against 0.57. Six conduction edges by internal photoemission were from 0.4 eV too low to 1.4 eV too high. These figures are from before hydrogen was tethered to the anions in the melt. The channel's gap, which the barrier for electrons subtracts, is unchecked, as are the density, the permittivity and the bonds.", "properties": {}}, "caveats": ["The barriers rest on the dipoles of the film's faces, which the potential and the assumed amount of hydrogen set, and the standard errors leave that out. The potential feels no long-range field, and nothing keeps a film unpolarised. So a stack's barriers are for the film's middle, between faces whose own can differ by 2 eV. An insulator that is grown on a sheet may meet it quite differently, and its screening of the sheet's gap isn't included.", "A stack has a gap if r²SCAN gives it over 0.3 eV at its one k-point. The others are averaged in, and the mean is unsound if they are the majority.", "By our own rule, a cell is partly crystallised if its cations' strongest Bragg peak is over half a perfect crystal's. Glassy ones have 0.15 to 0.4 of it, and some lie between.", "The hybrid's gaps of these glasses can miss those of real films by about 2 eV either way. Silica's is 9.9 eV against a measured 8.9 (Afanas'ev and Stesmans, 2000).", "The quick quench leaves defects in some films, such as molecules of water, or silicon with under four anions."], "against_photoemission": "This very pair wasn't compared. In the check's SiO₂ on multilayer WSe₂, the insulator's conduction edge over the channel's valence edge is 0.41 eV below one group's measured value. Nitrogen moves the valence edge, and this design may miss by another amount.", "this_stack": {"electron_barrier_ev": 1.756, "hole_barrier_ev": 3.898, "r2scan_gap_at_one_k_point_ev": 1.794}, "mean_of_all_stacks": {"electron_barrier_ev": 1.997, "hole_barrier_ev": 3.656, "percent_with_a_gap": 100.0}, "partly_crystallised": false, "strongest_bragg_peak_of_the_cations": 0.174, "closest_pair_across_without_hydrogen": {"atoms": "Se–O", "angstrom": 3.04}, "hydrogens_on_no_anion": 0, "quench_ps": 14.1, "structure_from_learned_potential": {"lattice_angstrom": [[11.424, 0.0, 0.0], [-5.712, 9.894, 0.0], [0.0, 0.0, 27.992]], "sites_fractional": [["W", 0.1522, 0.6419, 0.0491], ["Se", 0.8203, 0.3089, 0.9903], ["Se", 0.8212, 0.3105, 0.1091], ["W", 0.3198, 0.9763, 0.0496], ["Se", 0.9866, 0.6443, 0.9902], ["Se", 0.9871, 0.6421, 0.1089], ["W", 0.154, 0.1429, 0.0498], ["Se", 0.8212, 0.81, 0.991], ["Se", 0.8199, 0.809, 0.1095], ["W", 0.3212, 0.4764, 0.0496], ["Se", 0.9871, 0.1423, 0.9903], ["Se", 0.9878, 0.1436, 0.1093], ["W", 0.4871, 0.8091, 0.0498], ["Se", 0.1543, 0.4757, 0.9901], ["Se", 0.154, 0.4767, 0.1087], ["W", 0.4871, 0.3092, 0.0494], ["Se", 0.1535, 0.976, 0.9903], ["Se", 0.1544, 0.9768, 0.1093], ["W", 0.6541, 0.6429, 0.0497], ["Se", 0.3207, 0.3095, 0.9901], ["Se", 0.3212, 0.31, 0.109], ["W", 0.8212, 0.9765, 0.0501], ["Se", 0.4881, 0.6436, 0.9903], ["Se", 0.4874, 0.6426, 0.1091], ["W", 0.6539, 0.1432, 0.0501], ["Se", 0.3203, 0.8091, 0.9903], ["Se", 0.3179, 0.8071, 0.1079], ["W", 0.821, 0.4763, 0.0493], ["Se", 0.4875, 0.1423, 0.9902], ["Se", 0.4865, 0.1426, 0.109], ["W", 0.9873, 0.8101, 0.0502], ["Se", 0.6541, 0.4766, 0.9901], ["Se", 0.6543, 0.4753, 0.1081], ["W", 0.9873, 0.3093, 0.0496], ["Se", 0.6543, 0.9767, 0.9912], ["Se", 0.6534, 0.9761, 0.1092], ["O", 0.2927, 0.099, 0.4598], ["O", 0.3686, 0.8581, 0.796], ["O", 0.3855, 0.3351, 0.4607], ["Si", 0.6595, 0.8579, 0.4073], ["O", 0.31, 0.6419, 0.2295], ["O", 0.2923, 0.2719, 0.6272], ["O", 0.0871, 0.9974, 0.5182], ["O", 0.484, 0.3099, 0.5674], ["O", 0.1866, 0.5503, 0.3148], ["O", 0.9921, 0.5041, 0.8907], ["Sc", 0.7581, 0.5417, 0.6815], ["Si", 0.3044, 0.7938, 0.4956], ["O", 0.4623, 0.2398, 0.3893], ["N", 0.2032, 0.8454, 0.5208], ["Sc", 0.1497, 0.1602, 0.4732], ["O", 0.177, 0.1477, 0.2564], ["O", 0.9184, 0.9662, 0.6127], ["O", 0.6724, 0.499, 0.3037], ["Si", 0.7776, 0.7903, 0.7652], ["O", 0.0473, 0.0181, 0.4225], ["O", 0.9482, 0.1178, 0.4913], ["Si", 0.0953, 0.5827, 0.8465], ["O", 0.4779, 0.9239, 0.8814], ["O", 0.6725, 0.8834, 0.4656], ["O", 0.4386, 0.6149, 0.3161], ["O", 0.7016, 0.9285, 0.6565], ["Si", 0.9645, 0.0634, 0.3858], ["N", 0.5733, 0.4003, 0.7196], ["Si", 0.0369, 0.7475, 0.2652], ["O", 0.2089, 0.6284, 0.4887], ["Si", 0.3339, 0.8543, 0.8526], ["O", 0.475, 0.696, 0.6628], ["O", 0.1689, 0.2732, 0.8006], ["Si", 0.3763, 0.2041, 0.6062], ["O", 0.8832, 0.9509, 0.7667], ["O", 0.1616, 0.2088, 0.7114], ["Sc", 0.5062, 0.5316, 0.8469], ["Si", 0.1564, 0.9317, 0.5552], ["O", 0.4442, 0.8134, 0.5202], ["O", 0.4622, 0.1715, 0.7487], ["Si", 0.9644, 0.8612, 0.6359], ["O", 0.592, 0.5864, 0.4704], ["O", 0.702, 0.4299, 0.6212], ["O", 0.9124, 0.8273, 0.8677], ["O", 0.0542, 0.7197, 0.716], ["N", 0.7363, 0.9083, 0.891], ["Sc", 0.0752, 0.8582, 0.8327], ["Si", 0.3168, 0.793, 0.2344], ["Sc", 0.9994, 0.1519, 0.7588], ["N", 0.3285, 0.8762, 0.4436], ["O", 0.2997, 0.9067, 0.7104], ["O", 0.1302, 0.9405, 0.7686], ["Sc", 0.1637, 0.9013, 0.4553], ["Si", 0.1312, 0.0463, 0.3021], ["O", 0.7333, 0.3826, 0.2488], ["O", 0.0873, 0.938, 0.675], ["O", 0.3194, 0.451, 0.8736], ["O", 0.745, 0.3317, 0.3473], ["O", 0.0245, 0.0709, 0.333], ["N", 0.8871, 0.6688, 0.2351], ["Si", 0.3305, 0.6435, 0.2886], ["N", 0.7094, 0.9014, 0.5559], ["Si", 0.2053, 0.3031, 0.6645], ["O", 0.2164, 0.5789, 0.6403], ["Si", 0.7986, 0.3127, 0.7426], ["Sc", 0.3477, 0.3468, 0.7529], ["O", 0.8009, 0.973, 0.3855], ["O", 0.4418, 0.0098, 0.3614], ["O", 0.1372, 0.451, 0.5594], ["O", 0.8198, 0.1404, 0.6038], ["Sc", 0.7785, 0.2777, 0.6224], ["N", 0.0272, 0.6561, 0.8126], ["O", 0.1676, 0.7764, 0.2316], ["O", 0.4556, 0.1788, 0.6493], ["O", 0.0236, 0.5242, 0.3887], ["O", 0.2322, 0.7612, 0.3644], ["Si", 0.4197, 0.1324, 0.3453], ["N", 0.4967, 0.8113, 0.3874], ["Si", 0.2006, 0.4927, 0.5071], ["O", 0.2611, 0.0758, 0.3342], ["O", 0.1253, 0.4724, 0.8198], ["Si", 0.6673, 0.3498, 0.3038], ["Si", 0.7396, 0.6007, 0.4808], ["O", 0.3084, 0.4508, 0.692], ["Si", 0.5451, 0.2415, 0.6968], ["O", 0.3501, 0.51, 0.5039], ["Si", 0.2368, 0.4263, 0.8245], ["O", 0.0365, 0.8333, 0.5908], ["Si", 0.9552, 0.634, 0.7596], ["Si", 0.6068, 0.9125, 0.5155], ["Si", 0.4354, 0.4975, 0.4603], ["O", 0.6431, 0.7159, 0.3854], ["O", 0.8759, 0.4839, 0.7329], ["O", 0.1103, 0.3587, 0.4738], ["O", 0.687, 0.7319, 0.8145], ["O", 0.6639, 0.7539, 0.7245], ["Sc", 0.8681, 0.9201, 0.5138], ["O", 0.9529, 0.4402, 0.6218], ["Si", 0.7836, 0.9861, 0.607], ["O", 0.2969, 0.6729, 0.7271], ["O", 0.8389, 0.7226, 0.6546], ["Si", 0.3716, 0.836, 0.7398], ["O", 0.0213, 0.6489, 0.3089], ["O", 0.6455, 0.6356, 0.8947], ["Si", 0.6489, 0.3992, 0.5669], ["O", 0.088, 0.3152, 0.6387], ["O", 0.7775, 0.5232, 0.4423], ["Si", 0.1471, 0.8851, 0.718], ["O", 0.2783, 0.0623, 0.5818], ["N", 0.8284, 0.2773, 0.463], ["O", 0.3711, 0.5062, 0.7878], ["Si", 0.3786, 0.8641, 0.3888], ["O", 0.704, 0.3111, 0.7891], ["O", 0.4234, 0.9215, 0.203], ["O", 0.5697, 0.2421, 0.4717], ["O", 0.0622, 0.8923, 0.284], ["O", 0.3944, 0.5327, 0.4085], ["Si", 0.7548, 0.7787, 0.8705], ["Si", 0.7355, 0.53, 0.2486], ["Si", 0.0938, 0.4488, 0.6141], ["Si", 0.6872, 0.218, 0.4968], ["O", 0.7047, 0.2949, 0.5499], ["Si", 0.9524, 0.2408, 0.4594], ["O", 0.5142, 0.2174, 0.3007], ["Si", 0.3229, 0.602, 0.6816], ["Sc", 0.836, 0.4148, 0.4073], ["O", 0.8371, 0.6829, 0.7569], ["O", 0.5277, 0.8935, 0.723], ["O", 0.7127, 0.5288, 0.5338], ["O", 0.8516, 0.758, 0.4847], ["Si", 0.4371, 0.227, 0.4458], ["O", 0.3763, 0.8066, 0.289], ["Si", 0.595, 0.821, 0.6923], ["O", 0.6333, 0.5445, 0.2113], ["O", 0.2443, 0.6946, 0.8673], ["O", 0.2476, 0.9256, 0.8652], ["N", 0.6976, 0.2487, 0.6931], ["O", 0.8966, 0.2514, 0.7523], ["Si", 0.57, 0.3195, 0.7749], ["O", 0.9917, 0.21, 0.4054], ["Si", 0.1117, 0.6164, 0.346], ["Si", 0.4838, 0.6568, 0.3716], ["O", 0.6232, 0.0614, 0.5098], ["O", 0.4939, 0.3647, 0.8125], ["H", 0.4991, 0.9873, 0.2214], ["H", 0.1426, 0.2091, 0.2561], ["H", 0.5402, 0.4746, 0.213], ["H", 0.8769, 0.7257, 0.2095], ["H", 0.0271, 0.4684, 0.9144], ["H", 0.4856, 0.9889, 0.9049], ["H", 0.8167, 0.0023, 0.8913], ["H", 0.6489, 0.9094, 0.8868]]}, "structure_after_r2scan": {"lattice_angstrom": [[11.424, 0.0, 0.0], [-5.712, 9.894, 0.0], [0.0, 0.0, 27.992]], "sites_fractional": [["W", 0.1052, 0.5892, 0.0503], ["Se", 0.7737, 0.2567, 0.9912], ["Se", 0.7738, 0.2569, 0.1106], ["W", 0.2736, 0.9229, 0.0508], ["Se", 0.9389, 0.5913, 0.9912], ["Se", 0.9397, 0.589, 0.1109], ["W", 0.1074, 0.0902, 0.051], ["Se", 0.7747, 0.7573, 0.992], ["Se", 0.7735, 0.7567, 0.111], ["W", 0.2745, 0.4237, 0.0506], ["Se", 0.9406, 0.0897, 0.9913], ["Se", 0.9413, 0.0906, 0.1108], ["W", 0.4396, 0.7556, 0.051], ["Se", 0.107, 0.4226, 0.9912], ["Se", 0.1073, 0.4236, 0.1102], ["W", 0.4403, 0.256, 0.0504], ["Se", 0.1065, 0.9228, 0.9914], ["Se", 0.108, 0.924, 0.1109], ["W", 0.6069, 0.5899, 0.051], ["Se", 0.2736, 0.2564, 0.9909], ["Se", 0.2747, 0.2573, 0.1103], ["W", 0.7749, 0.9238, 0.0512], ["Se", 0.4412, 0.5905, 0.991], ["Se", 0.4402, 0.5896, 0.1108], ["W", 0.607, 0.0904, 0.051], ["Se", 0.2734, 0.7561, 0.991], ["Se", 0.2707, 0.7541, 0.1097], ["W", 0.7735, 0.4234, 0.0508], ["Se", 0.4403, 0.0889, 0.9909], ["Se", 0.44, 0.0897, 0.1105], ["W", 0.9406, 0.7569, 0.0516], ["Se", 0.607, 0.4238, 0.9909], ["Se", 0.6063, 0.422, 0.1101], ["W", 0.9401, 0.2562, 0.0509], ["Se", 0.6073, 0.9229, 0.9919], ["Se", 0.6075, 0.9235, 0.1103], ["O", 0.2927, 0.1035, 0.4477], ["O", 0.385, 0.854, 0.7933], ["O", 0.3918, 0.3377, 0.4654], ["Si", 0.6648, 0.8654, 0.4062], ["O", 0.2691, 0.613, 0.2469], ["O", 0.307, 0.2671, 0.6324], ["O", 0.0999, 0.0037, 0.5151], ["O", 0.4992, 0.327, 0.57], ["O", 0.1798, 0.5865, 0.3413], ["O", 0.0027, 0.5058, 0.888], ["Sc", 0.7686, 0.5585, 0.683], ["Si", 0.3476, 0.8253, 0.4971], ["O", 0.4959, 0.2671, 0.3925], ["N", 0.2255, 0.8568, 0.5173], ["Sc", 0.1617, 0.1668, 0.4732], ["O", 0.2237, 0.2157, 0.2695], ["O", 0.9499, 0.9865, 0.6153], ["O", 0.6896, 0.5356, 0.3057], ["Si", 0.7872, 0.7927, 0.7622], ["O", 0.0183, 0.0182, 0.43], ["O", 0.9847, 0.1679, 0.4927], ["Si", 0.1057, 0.585, 0.8442], ["O", 0.4906, 0.9235, 0.8784], ["O", 0.6921, 0.9105, 0.4632], ["O", 0.4137, 0.6013, 0.3266], ["O", 0.7179, 0.925, 0.6524], ["Si", 0.9611, 0.0718, 0.3862], ["N", 0.5781, 0.4016, 0.7166], ["Si", 0.0563, 0.7896, 0.2669], ["O", 0.2631, 0.667, 0.4788], ["Si", 0.3471, 0.8531, 0.8497], ["O", 0.4879, 0.6956, 0.6577], ["O", 0.1849, 0.284, 0.7906], ["Si", 0.3915, 0.2093, 0.6055], ["O", 0.8902, 0.953, 0.762], ["O", 0.1235, 0.2101, 0.6986], ["Sc", 0.5133, 0.5362, 0.8447], ["Si", 0.1731, 0.9407, 0.5512], ["O", 0.4751, 0.8309, 0.526], ["O", 0.4721, 0.1722, 0.7458], ["Si", 0.9886, 0.8736, 0.6341], ["O", 0.5735, 0.5981, 0.4862], ["O", 0.718, 0.4405, 0.6244], ["O", 0.9203, 0.8282, 0.8641], ["O", 0.0682, 0.7231, 0.7144], ["N", 0.7514, 0.9183, 0.8862], ["Sc", 0.088, 0.8646, 0.8314], ["Si", 0.3067, 0.7752, 0.2411], ["Sc", 0.0012, 0.157, 0.755], ["N", 0.3928, 0.9277, 0.4492], ["O", 0.3168, 0.9104, 0.7089], ["O", 0.1433, 0.9432, 0.7666], ["Sc", 0.1959, 0.8987, 0.4479], ["Si", 0.1653, 0.0876, 0.3053], ["O", 0.7668, 0.4296, 0.2524], ["O", 0.1133, 0.9454, 0.6726], ["O", 0.3238, 0.4508, 0.8678], ["O", 0.7824, 0.3856, 0.3503], ["O", 0.0474, 0.0848, 0.3391], ["N", 0.9029, 0.7141, 0.24], ["Si", 0.3057, 0.6387, 0.3042], ["N", 0.7485, 0.9223, 0.5525], ["Si", 0.2028, 0.307, 0.6552], ["O", 0.235, 0.5966, 0.6313], ["Si", 0.8051, 0.3188, 0.7422], ["Sc", 0.3639, 0.3675, 0.7456], ["O", 0.7996, 0.973, 0.3784], ["O", 0.4775, 0.0417, 0.3604], ["O", 0.1133, 0.5004, 0.549], ["O", 0.8398, 0.1498, 0.6072], ["Sc", 0.7908, 0.2835, 0.624], ["N", 0.0393, 0.6617, 0.811], ["O", 0.1744, 0.7888, 0.2339], ["O", 0.4744, 0.1773, 0.6455], ["O", 0.0204, 0.6211, 0.4056], ["O", 0.244, 0.8255, 0.3782], ["Si", 0.4528, 0.1654, 0.3465], ["N", 0.5022, 0.8197, 0.3871], ["Si", 0.1926, 0.5172, 0.5], ["O", 0.2932, 0.1084, 0.337], ["O", 0.1327, 0.4758, 0.8147], ["Si", 0.6981, 0.3936, 0.3065], ["Si", 0.7224, 0.6072, 0.4865], ["O", 0.3043, 0.4524, 0.6854], ["Si", 0.556, 0.2435, 0.6946], ["O", 0.309, 0.4746, 0.5079], ["Si", 0.2459, 0.4322, 0.8182], ["O", 0.0574, 0.8438, 0.5881], ["Si", 0.9683, 0.6387, 0.758], ["Si", 0.6357, 0.9324, 0.5173], ["Si", 0.4239, 0.4955, 0.4694], ["O", 0.6372, 0.713, 0.3923], ["O", 0.8834, 0.489, 0.7315], ["O", 0.0936, 0.4143, 0.46], ["O", 0.6964, 0.736, 0.8111], ["O", 0.6743, 0.7467, 0.7199], ["Sc", 0.8905, 0.9406, 0.5012], ["O", 0.9677, 0.4417, 0.6285], ["Si", 0.8128, 0.9981, 0.6062], ["O", 0.3078, 0.6754, 0.7212], ["O", 0.8604, 0.7361, 0.6523], ["Si", 0.3876, 0.8366, 0.7368], ["O", 0.0427, 0.7091, 0.3162], ["O", 0.6514, 0.6425, 0.8914], ["Si", 0.6642, 0.4148, 0.5704], ["O", 0.1293, 0.3407, 0.6136], ["O", 0.7268, 0.5071, 0.4476], ["Si", 0.1644, 0.8883, 0.7166], ["O", 0.2961, 0.0756, 0.576], ["N", 0.8225, 0.2891, 0.4606], ["O", 0.3837, 0.5195, 0.7829], ["Si", 0.4119, 0.903, 0.3918], ["O", 0.7092, 0.3189, 0.7877], ["O", 0.4182, 0.8727, 0.2032], ["O", 0.5581, 0.232, 0.4799], ["O", 0.1032, 0.9462, 0.2773], ["O", 0.3896, 0.5373, 0.4179], ["Si", 0.7638, 0.7846, 0.8675], ["Si", 0.7549, 0.5693, 0.2509], ["Si", 0.1061, 0.4703, 0.6057], ["Si", 0.6925, 0.2289, 0.4992], ["O", 0.7213, 0.3138, 0.5511], ["Si", 0.9571, 0.2659, 0.4564], ["O", 0.5493, 0.2558, 0.3036], ["Si", 0.3325, 0.6084, 0.6744], ["Sc", 0.841, 0.4535, 0.4143], ["O", 0.8492, 0.6874, 0.754], ["O", 0.5429, 0.8911, 0.7192], ["O", 0.7252, 0.5492, 0.5398], ["O", 0.8418, 0.7604, 0.4821], ["Si", 0.4455, 0.2339, 0.4468], ["O", 0.3647, 0.8039, 0.297], ["Si", 0.6088, 0.8185, 0.6878], ["O", 0.6521, 0.5759, 0.2122], ["O", 0.256, 0.694, 0.8643], ["O", 0.2619, 0.926, 0.8613], ["N", 0.7074, 0.2503, 0.6929], ["O", 0.903, 0.259, 0.7533], ["Si", 0.5728, 0.3211, 0.7724], ["O", 0.9804, 0.2169, 0.4031], ["Si", 0.1162, 0.6789, 0.36], ["Si", 0.4772, 0.6563, 0.3794], ["O", 0.6485, 0.0796, 0.5173], ["O", 0.4956, 0.3695, 0.8079], ["H", 0.5091, 0.8884, 0.2045], ["H", 0.1674, 0.2208, 0.2452], ["H", 0.559, 0.5055, 0.2137], ["H", 0.8936, 0.7672, 0.2127], ["H", 0.0339, 0.4672, 0.912], ["H", 0.4921, 0.975, 0.9059], ["H", 0.8343, 0.0094, 0.8908], ["H", 0.6651, 0.9224, 0.8847]]}, "definitions": "The barrier for holes is the channel's valence edge less the insulator's, and that for electrons is the insulator's conduction edge less the channel's. By our own rule, the glass's valence edge passes over one filled level for every 20 anions, which in oxides usually puts it 0.2 to 0.7 eV under the highest, and with nitrogen can put it further. Its conduction edge passes over up to as many empty levels that are spread over fewer than ten atoms.", "run_times": ["r²SCAN and HSE06 on the channel in our DFT code, 2 runs (3 to 12 atoms): 24 to 45 s each on 16 vCPUs (AMD EPYC, Intel Xeon).", "melt, quench and vibrations of the glass with PET-MAD, 6 runs (115 atoms): 2,435 to 3,350 s each on 4 vCPUs (AMD EPYC).", "r²SCAN relaxation of the glass in our DFT code, 6 runs (115 atoms): 192 to 335 s each on 16 vCPUs (AMD EPYC, Intel Xeon).", "levels of the glass in our DFT code, once with HSE06 and twice with dielectric-dependent PBE0, 6 runs (115 atoms): 290 to 438 s each on 16 vCPUs (AMD EPYC, Intel Xeon).", "melt and quench of the film with PET-MAD, 16 runs (152 atoms): 2,594 to 3,321 s each on 4 vCPUs (AMD EPYC).", "relaxation of the sheet on the film with PET-MAD and D3, 16 runs (188 atoms): 354 to 867 s each on 4 vCPUs (AMD EPYC, Intel Xeon).", "r²SCAN+rVV10 relaxation of the stack in our DFT code, 16 runs (188 atoms): 85 to 270 s each on 16 vCPUs (AMD EPYC, Intel Xeon)."]}